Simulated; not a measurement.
{"formula": "BaTcO4", "space_group": "I4_1/a", "property": "Bader charges", "method": {"name": "r²SCAN, with Bader's analysis of the density", "program": "our DFT code", "known_error": "In our tests on over 100 crystals, our DFT code's and VASP's mean charges of an element differed by 0.01 e in the median, and by about 0.3 e at most, in perchlorates, where our DFT code's match a calculation with all the electrons."}, "notes": ["A Bader charge is not an oxidation state: in a salt it's usually smaller, and in an alloy it also counts how the atoms share the space.", "Our own script averages the atoms' charges, and gives any maximum of the density on a bond between two like atoms of a non-metal or metalloid to those atoms.", "The remaining notes are on the crystal's structure and ground state.", "r²SCAN can choose the wrong magnetic order, or give one to a crystal that really has none."], "caution": "The crystal's structure or ground state is in some doubt; see the notes after the results.", "values": {"mean_charges_e": {"Ba": 1.69, "Tc": 2.41, "O": -1.02}, "mean_basin_volumes_Å3": {"Ba": 23.8, "Tc": 11.6, "O": 16.3}}, "structure": {"origin_choice": 2, "cell": {"a": 5.623, "c": 12.737}, "sites": [["Ba", "4a", 0, 0.25, 0.125], ["Tc", "4b", 0, 0.25, 0.625], ["O", "16f", 0.1167, 0.0076, 0.6968]], "relaxed_in": "r²SCAN", "starting_structure": "a calculated one from the Open Quantum Materials Database"}, "ground_state": {"method": "r²SCAN", "program": "our DFT code", "energy_above_hull_meV_per_atom": 0, "magnetic_order": "antiferromagnetic"}, "notes_on_the_results": {"notes": ["The remaining notes are on the crystal's structure and ground state.", "Without a U, the gap in r²SCAN of a compound with moments on an open d shell can be several times too narrow."]}, "run_times": {"this_property": ["Our DFT code, r²SCAN single point with Bader charges (12 atoms, 200 k-points, spin-polarised): 71 s on 4 vCPUs (Intel Xeon)."]}}